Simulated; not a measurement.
{"formula": "PtSc6O12", "space_group": "R-3", "property": "Bader charges", "method": {"name": "r²SCAN, with Bader's analysis of the density", "program": "our DFT code", "known_error": "In our tests on over 100 crystals, our DFT code's and VASP's mean charges of an element differed by 0.01 e in the median, and by about 0.3 e at most, in perchlorates, where our DFT code's match a calculation with all the electrons."}, "notes": ["Sites are numbered by element in the order of the structure's list, and are given only where an element's atoms differ by 0.05 e or more.", "A Bader charge is not an oxidation state: in a salt it's usually smaller, and in an alloy it also counts how the atoms share the space.", "Our own script averages the atoms' charges, and gives any maximum of the density on a bond between two like atoms of a non-metal or metalloid to those atoms.", "Electrons between the atoms, as in an electride, count as an atom's unless the density has a maximum there.", "The values leave out spin–orbit coupling.", "The remaining notes are on the crystal's structure and ground state.", "The ground state's two gaps alone don't show whether spin–orbit coupling has inverted the bands.", "Without a U, r²SCAN can turn an insulating oxide or halide with moments into a metal.", "r²SCAN can give a metal moments that are too large, or that the real one lacks, and can choose the wrong order."], "caution": "The crystal's structure or ground state is in some doubt; see the notes after the results.", "structure": {"cell": {"a": 9.249, "c": 8.728}, "sites": [["Pt", "3a", 0, 0, 0], ["Sc", "18f", 0.0341, 0.2491, 0.6408], ["O", "18f", 0.0268, 0.1909, 0.8818], ["O", "18f", 0.0256, 0.2174, 0.3954]], "relaxed_in": "r²SCAN", "starting_structure": "a calculated one from the Alexandria database"}, "values": {"mean_charges_e": {"Pt": 2.01, "Sc": 2.11, "O": -1.22}, "charges_of_unlike_sites_e": {"O1": -1.1, "O2": -1.35}, "mean_basin_volumes_Å3": {"Pt": 11.3, "Sc": 8.5, "O": 12.8}}, "ground_state": {"method": "r²SCAN", "program": "our DFT code", "energy_above_hull_meV_per_atom": 73, "magnetic_order": "ferromagnetic"}, "notes_on_the_results": {"notes": ["The remaining notes are on the crystal's structure and ground state.", "The moments vanish in a run with spin–orbit coupling, so the magnetic order that is given may exist only without it."]}, "run_times": {"this_property": ["Our DFT code, r²SCAN single point with Bader charges (19 atoms, 8×8×8 k-mesh, spin-polarised): 36 s on 16 vCPUs (AMD EPYC)."]}}